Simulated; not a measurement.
{"formula": "RbK(BH4)2", "space_group": "R-3m", "property": "refractive index and optical absorption", "method": {"name": "r²SCAN by independent particles, moved to HSE06's gap, without excitons, local fields, phonons or spin–orbit coupling", "program": "dft", "known_error": "In our tests on 54 crystals with direct gaps over 1.2 eV, it missed the refractive index measured below the gap by 3% on average, while Abbe numbers were about a quarter too high, and absorption near the edge was often only half the measured."}, "notes": ["The onsets share the error of HSE06's gap. In our tests on 19 crystals other than halides to which it gave over 6 eV, HSE06 missed the measured gap, mostly an edge of absorption, by 0.65 eV on average, and was usually too narrow.", "Coordinates of k are in the reciprocal axes of the conventional cell.", "The remaining notes are on the crystal's structure and ground state.", "The gap in r²SCAN is typically 20 to 30% too narrow, by our tests."], "structure": {"cell": {"a": 4.841, "c": 22.792}, "sites": [["Rb", "3a", 0, 0, 0], ["K", "3b", 0, 0, 0.5], ["B", "6c", 0, 0, 0.2447], ["H", "6c", 0, 0, 0.1909], ["H", "18h", 0.1375, 0.8625, 0.2628]], "relaxed_in": "r²SCAN", "starting_structure": "a calculated one, made by putting other elements into a structure from the Materials Project or the Crystallography Open Database and relaxing it with the learned potential PET-OMat"}, "values": {"refractive_index_at_long_wavelengths": 1.51, "electronic_permittivity": 2.28, "refractive_index_at_589_nm": 1.53, "refractive_index_at_589_nm_by_polarisation": {"across c": 1.53, "along c": 1.52}, "birefringence_at_long_wavelengths": 0.003, "birefringence_at_589_nm": 0.003, "abbe_number": 51, "onset_of_direct_absorption_at_1_per_μm_eV": 7.61, "onset_above_band_gap_eV": 0.26, "onset_of_direct_absorption_at_10_per_μm_eV": 7.68, "direct_absorption_at_589_nm_per_μm": 0, "efficiency_of_an_ideal_solar_cell_0.5_μm_thick_by_direct_absorption_percent": 0.0}, "ground_state": {"method": "r²SCAN", "program": "dft", "energy_above_hull_meV_per_atom": 1, "magnetic_order": "none"}, "notes_on_the_results": {"notes": ["Every transition is moved up by 0.85 eV, which makes the least direct gap 7.61 eV, as in HSE06. The band gap in HSE06 is 7.36 eV, and without phonons nothing is absorbed between the two.", "The transition across r²SCAN's least direct gap, at the zone-boundary point k = (0, 0.5, 1), is allowed: its Kane energy 2|p|²/m is 2.03 eV, as a mean over polarisations (3.0 across c and 0.00 along c). Another strong transition lies only 0.04 eV higher, and isn't counted.", "Up to 15 eV, the mean ε₂, smoothed by 0.1 eV, has peaks of 4.1 at 9.1 eV and 3.2 at 11.4 eV."]}, "run_times": {"this_property": ["HSE06 single point (12 atoms, 32 k-points): 4 s on 16 vCPUs (Intel Xeon).", "r²SCAN single point with independent-particle optics (12 atoms, 108 k-points, 56 bands, k·p interpolation between the k-points): 25 s on 4 vCPUs (Intel Xeon).", "r²SCAN single point with independent-particle optics (12 atoms, 108 k-points, 1 k-point for the optics, 27 empty bands): 7 s on 4 vCPUs (Intel Xeon).", "Together these used 3.2 vCPU-minutes."]}}